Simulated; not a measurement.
{"formula": "MnFe6B2", "space_group": "Immm", "property": "magnetocrystalline anisotropy and orbital moments", "method": {"name": "r²SCAN with spin–orbit coupling, in the projected form, by second variation, summed by tetrahedra, without the spins' canting", "program": "dft", "known_error": "On 20 ferromagnetic metals in our tests, given their measured structures and orders, it had the measured easy direction for 16 and the anisotropy constant within a factor of two for 10, but another order can reverse its sign. r²SCAN has no unique form for spins that can tilt. On 60 random magnets with small cells, in the DFT code but with smearing, older PAW data and coarser k-meshes, the spin–orbit part in its multicollinear form, which we trust less, differed from the projected form's by a median of 21%, and had the other sign for 6."}, "notes": ["The anisotropy field is 2K/M, the magnetic hardness is √(K/μ₀M²), and the bound on the energy product is for a coercivity as large as that field.", "The anisotropy is for 0 K, and includes the dipolar energy. We haven't tested the orbital moments against measurements.", "An element's sites are numbered as they come in the structure.", "The remaining notes are on the crystal's structure and ground state.", "r²SCAN puts the magnetic metals Cr, Fe and Co too low in energy beside many of their compounds, so one that has been made can seem unstable, most of all where that element is among its competing phases.", "r²SCAN can give a metal moments that are too large, or that the real one lacks, and can choose the wrong order."], "values": {"anisotropy_constant_MJ_per_m3": 0.47, "anisotropy_energy_meV_per_magnetic_atom": 0.039, "easy_axis": "a", "hard_axis": "b", "direction_is_clear_of_the_k_point_error": true, "anisotropy_field_T": 0.54, "magnetic_hardness_parameter": 0.35, "bound_on_the_energy_product_kJ_per_m3": 716, "spin_magnetisation_T": 2.22, "orbital_moments_μB": {"spins along a": {"Mn1": 0.014, "Mn2": 0.003, "Fe1": 0.051, "Fe2": 0.058, "Fe3": 0.06, "B1": -0.002, "B2": -0.002}, "spins along c": {"Mn1": 0.011, "Mn2": 0.009, "Fe1": 0.05, "Fe2": 0.056, "Fe3": 0.046, "B1": -0.001, "B2": -0.002}}}, "structure": {"cell": {"a": 6.776, "b": 6.996, "c": 7.882}, "sites": [["Mn", "2a", 0, 0, 0], ["Mn", "2c", 0.5, 0.5, 0], ["Fe", "8l", 0, 0.217, 0.246], ["Fe", "8m", 0.2999, 0, 0.3193], ["Fe", "8n", 0.2904, 0.1966, 0], ["B", "4g", 0, 0.3438, 0], ["B", "4j", 0.5, 0, 0.1122]], "relaxed_in": "r²SCAN", "starting_structure": "a calculated one from the Alexandria database"}, "ground_state": {"method": "r²SCAN", "program": "dft", "energy_above_hull_meV_per_atom": 148, "magnetic_order": "ferromagnetic"}, "notes_on_the_results": {"notes": ["Spin–orbit coupling is added to the collinear state by second variation. In r²SCAN the spin moments within atomic spheres are Mn1 2.63, Mn2 3.28, Fe1 2.66, Fe2 2.60, Fe3 2.46, B1 −0.21, B2 −0.13 μB. The magnetic atoms are taken to be those of Mn1, Mn2, Fe1, Fe2 and Fe3.", "The easiest direction is a. Spins along c cost 0.0393 meV per magnetic atom more, and along b, the hardest, 0.0870. The barrier between the first two is K = 0.47 MJ/m³, to within about 0.03 from the k-points and how they are summed.", "In meV per magnetic atom, the energy along c less that along a is made of +0.0312 from spin–orbit coupling in second variation with smearing, +0.0046 from removing the smearing and +0.0034 from the dipolar fields between the atoms (without a sample's shape). Half the change in each element's spin–orbit energy is Mn −0.0038, Fe +0.0349, B +0.0000. That splits what two elements cause together equally between them, and would add up to the first part if second order were exact.", "Orbital moments are means over a site's atoms, projected on orthogonalised (Löwdin) atomic orbitals, in second variation, and positive where parallel to the atom's spin.", "The dipolar part is summed over the spin density of the run without spin–orbit coupling. It leaves out each atom's field on itself, taking an atom to be all the points that lie nearest to it. With touching spheres as the atoms, it would be +0.0033 meV per magnetic atom, in place of +0.0034.", "In its projected form, r²SCAN sees the spin density only along the direction that is being tested, so a tilt of the spins away from that direction has no exchange field. Symmetry lets the spins cant when they lie along some of these directions. The projected form leaves out the energy of that canting, which can exceed the whole anisotropy, and reverse its sign.", "The finest k-mesh has 1,728 points. The directions' energies are summed on it by tetrahedra, which have no smearing but converge more slowly with the k-mesh. The density, the spin and orbital moments and the elements' shares have a Gaussian smearing of 0.1 eV. The PAW data and the cutoff, of 561 eV, are the defaults of the DFT code."]}, "run_times": {"this_property": ["r²SCAN single point (18 atoms, 6×6×6 k-mesh, spin-polarised): 55 s on 8 vCPUs (Intel Xeon).", "NumPy and SciPy, dipolar sum over the spin density: 13 s on 8 vCPUs (Intel Xeon).", "r²SCAN single point with force-theorem magnetic anisotropy, continued from the converged state (18 atoms, 6×6×6 k-mesh, 12×12×12 k-mesh for the non-self-consistent bands, spin-polarised): 17 min on 8 vCPUs (Intel Xeon).", "Together these used 2.4 vCPU-hours."]}}